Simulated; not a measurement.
{"formula": "MnPd3Zn2", "space_group": "P4/mmm", "property": "magnetic ground state among collinear orders", "method": {"name": "r²SCAN", "program": "dft", "known_error": "On metals of V to Ni other than oxides and halides in our tests, it told rightly whether a magnet has a net moment or is an antiferromagnet in 82 of 96, made strong magnets' net moments 14% too large on average, and gave moments to 13 of 22 that have no magnetic order. Its competing phases and elements may have used any of our builds. Put on one zero, their energies agreed within 0.13 meV per atom in nine of ten, but about one magnetic run in fifty ended in another state."}, "notes": ["The moments are spins alone, and a site's is that within a sphere whose radius is about 0.4 of its atom's shortest bond.", "Plain r²SCAN's moments in the antiferromagnetic metals that we tested were about right where the measured ones are large, but 1 to 2 μB too high where those are about 2 μB or less. Plain r²SCAN also gives moments, small or large, to many metals that have no magnetic order."], "caution": "Some of these results are doubtful; see the notes after them.", "structure": {"cell": {"a": 2.888, "c": 10.215}, "sites": [["Mn", "1a", 0, 0, 0], ["Pd", "1d", 0.5, 0.5, 0.5], ["Pd", "2h", 0.5, 0.5, 0.1751], ["Zn", "2g", 0, 0, 0.337]], "relaxed_in": "r²SCAN", "starting_structure": "a calculated one from the Alexandria database"}, "values": {"magnetic_order": "antiferromagnetic", "kind_of_order_is_decided_in_this_method": true, "net_moment_μB_per_formula_unit": 0.0, "site_moments_μB": {"Mn": [4.14, -4.14]}, "list_of_orders": [{"order": "the ground state's order (spins opposed in all of the Mn–Mn pairs at 2.91 Å, none at 4.11 Å and none at 10.13 Å)", "energy_meV_per_magnetic_atom": -165}, {"order": "spins opposed in all of the Mn–Mn pairs at 2.91 Å, none at 4.11 Å and all at 10.13 Å", "energy_meV_per_magnetic_atom": -125}, {"order": "spins opposed in half of the Mn–Mn pairs at 2.91 Å, half at 4.11 Å and none at 10.13 Å", "energy_meV_per_magnetic_atom": -65}, {"order": "spins opposed in half of the Mn–Mn pairs at 2.91 Å, all at 4.11 Å and none at 10.13 Å", "energy_meV_per_magnetic_atom": -50}, {"order": "parallel spins", "energy_meV_per_magnetic_atom": 0}]}, "ground_state": {"method": "r²SCAN", "program": "dft", "energy_above_hull_meV_per_atom": 2}, "notes_on_the_results": {"notes": ["By their coarse meshes of k-points, the list's energies can be several meV off.", "Spins are opposed in all of the Mn–Mn pairs at 2.89 Å and in none at 4.08 Å. The spins form alternating (110) layers, 2.0 Å apart.", "This is the lowest state found from eight collinear starts. The list's distances and energies, per Mn, are from rougher runs with fewer k-points, on the structure relaxed from parallel spins. With the two compared states relaxed and with the full k-points, this state lies 157 meV per Mn below parallel spins. The list leaves out further states, from −48 up."]}}